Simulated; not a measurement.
{"formula": "Cs2NaFeCl6", "space_group": "Fm-3m", "property": "the electronic and static permittivities, Born charges and optical vibrations at Γ", "method": {"name": "the dielectric response, starting from the crystal as relaxed in PBE+U (U = 3.5 eV on Fe)", "program": "our DFT code", "run_in": "PBE+U", "as_run": ["Our DFT code calculated the response to a field and the vibrations at Γ by perturbation theory in PBE+U, for the relaxed crystal, in its magnetic order and averaged over that order's domains."], "by_quantity": ["birefringence: PBE+U, of the electrons alone, at long wavelengths; in size", "refractive index: PBE+U, of the electrons alone, at long wavelengths"], "in_general": "Perturbation theory gives the electronic permittivity and, except in most magnets, the Born charges. Where it can't take the ground state's functional, another stands in. Harmonic vibrations give the ions' part. Against measurements, r²SCAN's electronic permittivity was typically 5% off (HSE06's 2%), at worst 31% high or 66% low, and the top frequency 3%. Across 120 crystals, r²SCAN's static permittivity was typically 4% off below 20, and 21% above. Our DFT code gives the electrons' response and force constants. A repeat uses VASP. Our own scripts take slopes where runs give only forces or Berry phases, impose symmetry and sum rules, find the modes, and apply Gonze and Lee's formulas."}, "notes": ["Our DFT code calculated the response to a field and the vibrations at Γ by perturbation theory in PBE+U, for the relaxed crystal, in its magnetic order and averaged over that order's domains."], "structure": {"cell": {"a": 10.54}, "sites": [["Cs", "8c", 0.25, 0.25, 0.25], ["Na", "4a", 0, 0, 0], ["Fe", "4b", 0.5, 0.5, 0.5], ["Cl", "24e", 0.2695, 0, 0]], "relaxed_in": "PBE+U (U = 3.5 eV on Fe)", "starting_structure": "a measured one from the Crystallography Open Database"}, "values": {"electronic_permittivity": 3.19, "static_permittivity": 9.6, "refractive_index": 1.786, "birefringence": 0, "lowest_optical_vibration_at_Γ_in_cm⁻¹": 44, "highest_vibration_at_Γ_without_the_longitudinal_shift_in_cm⁻¹": 268, "highest_vibration_at_Γ_with_the_longitudinal_shift_in_cm⁻¹": 274}, "notes_on_the_results": {"notes": ["Electronic permittivity ε∞, with the ions held: 3.19. Well below the gap and above the vibrations, the mean gives a refractive index of 1.786.", "Born charges in e, as means over directions: Cs +1.33, Na +1.50, Fe +2.95, Cl −1.18 (principal values −1.99, −0.78 and −0.78).", "Static permittivity, with the ions free and the cell held: 9.57. Of the 6.39 that the ions add to the mean, 3.01 comes from the vibration at 113 cm⁻¹ (kinetic energy 68% Na and 27% Cl), 2.46 from that at 57 cm⁻¹ (52% Cs, 34% Cl and 11% Fe) and 0.90 from that at 234 cm⁻¹ (52% Cl and 47% Fe). The polar vibrations' mean frequency, weighted by what each adds and taken over inverse squares, is 80 cm⁻¹.", "Optical vibrations at Γ, without the longitudinal shift, in cm⁻¹: 44 (×3), 46 (×3), 57* (×3), 97 (×3), 113* (×3), 145 (×3), 157 (×2), 171* (×3), 234* (×3), 268. Those marked * are infrared-active. The lowest one's kinetic energy is 100% Cl, and the highest one's 100% Cl. With the field that a long polar wave brings, the highest frequency in any direction is 274 cm⁻¹, and that vibration's kinetic energy is 53% Cl and 45% Fe."]}, "run_times": {"this_calculation": ["Our DFT code, PBE+U DFPT Γ-point phonons, permittivity and Born charges with their ground state (20 atoms, 36 k-points, 144-point k-mesh for the field's response in a reduced basis, spin-polarised): 11 min on 16 vCPUs (AMD EPYC)."]}}